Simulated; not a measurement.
{"formula": "Hg2ZnS3", "space_group": "Cmc2_1", "property": "point defect", "of": {"defect": "interstitial H"}, "method": {"name": "r²SCAN supercell at one k-point, searched from several starting structures in PBEsol, corrected for its size, and set against HSE06's band edges", "program": "VASP 6.6.1, with our DFT code for the band edges and the permittivity, and pydefect 0.10.1 for the correction", "known_error": "Hydrogen's levels were 0.07 eV from measured ones on average in eight semiconductors; formation energies were 0.5 eV off for Schottky and Frenkel pairs, nearly all in halides, and a like calculation of neutral oxygen vacancies was 0.8 eV off."}, "notes": ["Charges from +1 to −1 were calculated, in a supercell of 48 atoms whose images lie 9.7 Å apart. There, at one mean-value k-point, away from Γ, VASP relaxed twelve defect structures with PBEsol, and then, with r²SCAN, the best at each charge that the defect held. A relaxation stops, often at its first step in the second functional, once it is predicted to gain under 4 meV more in the first or 8 meV in the second, and that gain is counted. One that runs out of steps may have up to 50 meV left. The size correction (after Kumagai and Oba) uses a static permittivity of 15.1 to 16.4 by axis.", "H₂ is taken as no richer than at 1000 K and 1 bar, and all else is at 0 K. Steam and hydrogen's other gaseous compounds are counted only as solids at 0 K, so in a crystal that hydrogen reduces easily the true formation energy is higher.", "Only its likeliest places were calculated, so a lower one may have been missed. Only the nearest neighbours are listed, so longer bonds may be left out."], "caution": "Some of these results are doubtful; see the notes after them.", "structure": {"cell": {"a": 12.163, "b": 7.035, "c": 6.626}, "sites": [["Hg", "8b", 0.1621, 0.1712, 0], ["Zn", "4a", 0, 0.3397, 0.4985], ["S", "4a", 0, 0.3579, 0.8524], ["S", "8b", 0.1558, 0.1774, 0.3876]], "relaxed_in": "r²SCAN", "starting_structure": "a calculated one from the Alexandria database"}, "values": {"host_band_gap_eV": 1.26, "stable_charges": [1, 0], "transition_levels": [{"charges": "+1/0", "above_valence_band_eV": 1.25, "below_conduction_band_eV": 0.01, "kind": "shallow donor"}], "formation_energy_with_fermi_level_at_valence_band_top_eV": {"+1": 0.12, "0": 1.38}, "formation_energy_with_fermi_level_in_mid_gap_eV": 0.75, "growth_for_these_energies": {"favours_the_defect": "most", "chemical_potentials_from_elements_at_0_K_eV": {"H": -0.71}, "in_equilibrium_with": ["H₂ gas at 1000 K and 1 bar"]}}, "ground_state": {"method": "r²SCAN", "program": "our DFT code", "energy_above_hull_meV_per_atom": 27, "magnetic_order": "none"}, "notes_on_the_results": {"notes": ["Aligned by the mean electrostatic potential, HSE06's valence-band top lies 0.38 eV below r²SCAN's, and its conduction-band bottom 0.24 eV above r²SCAN's, whose gap is 0.64 eV with the supercell's settings. These values leave out spin–orbit coupling, which narrows the ground state's gap by 0.02 eV. Unless it is said below, a deep level stays put while those edges move, so its depth changes by that edge's shift.", "The level (+1/0) is shallow: no deeper state of its electron was found by a search that began in PBEsol, and a hydrogen-like model with a calculated band mass of 0.11 free-electron masses binds it by under 0.01 eV.", "At a charge of +1, it has 1 S at 1.36 Å, and one Hg atom has moved 0.8 Å away from it.", "With the Fermi level at the valence-band top, the formation energy is 3.79 eV at a charge of −1. By these runs that charge is never stable, and in a larger cell the defect may not keep it.", "The remaining notes are on the crystal's structure and ground state.", "Without spin–orbit coupling, a narrow gap in r²SCAN of a compound of Sb, Te, Hg or Tl can be too wide as well as too narrow."]}, "run_times": {"this_property": ["Our DFT code, r²SCAN single point (12 atoms, 36 k-points): 11 s on 4 vCPUs (AMD EPYC).", "Our DFT code, HSE06 single point (12 atoms, 64 k-points): 1.7 min on 16 vCPUs (AMD EPYC).", "Our DFT code, r²SCAN single point with band energies (12 atoms, 64 k-points, bands at 4 k-points): 15 s on 4 vCPUs (AMD EPYC).", "Our DFT code, r²SCAN DFPT Γ-point phonons, permittivity and Born charges with their ground state (12 atoms, 126 k-points, further k-points of its own for the field's response): 1.8 min on 16 vCPUs (AMD EPYC).", "pydefect, finite-size charge corrections, 13 runs: 1 to 3 s each on 4 vCPUs (AMD EPYC), summing to 29 s.", "Its runs, timed or not, include those on the perfect crystal, and any on an element, but not those behind its hull of competing phases."]}}